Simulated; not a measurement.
{"formula": "Sc4MgIr2Ga", "space_group": "R-3m", "property": "Mössbauer parameters", "of": {"nucleus": "193Ir"}, "method": {"name": "r²SCAN", "program": "dft", "known_error": "These runs use's own PAW data, which differ from the ground state's."}, "notes": ["Spin–orbit coupling is left out, which can move the gradients at and beside Ir. In our tests it moved some heavy elements' by next to nothing, and Bi's in Bi₂Se₃ by over half."], "structure": {"cell": {"a": 4.661, "c": 22.98}, "sites": [["Sc", "6c", 0, 0, 0.1269], ["Sc", "6c", 0, 0, 0.3772], ["Mg", "3a", 0, 0, 0], ["Ir", "6c", 0, 0, 0.2526], ["Ga", "3b", 0, 0, 0.5]], "relaxed_in": "r²SCAN", "starting_structure": "a calculated one from the Alexandria database"}, "values": {"sites": {"Ir": {"isomer_shift_mm_per_s": 1.61, "quadrupole_splitting_mm_per_s": -0.18, "Vzz_1e21_V_per_m2": -1.15, "asymmetry": 0, "Vzz_axis": "along c (towards a neighbouring Sc)"}}}, "ground_state": {"method": "r²SCAN", "program": "dft", "energy_above_hull_meV_per_atom": 49, "magnetic_order": "none"}, "notes_on_the_results": {"notes": ["The parameters are for atoms at rest. Velocities are for the γ ray of 73 keV. The splitting has the sign of eQVzz, for the ground level's tabulated quadrupole moment Q of +751 mb (Stone, IAEA, INDC(NDS)-0833, 2021).", "By Löwdin's projections in the DFT code, Ir's d orbitals hold 8.13 electrons, and dxy + dx²−y² − (dxz + dyz)/2 − dz² is −0.01, with z along the axis of Vzz. These counts move charge from anions to cations, so they compare only between sites with like neighbours, and to about 0.03 electron. A positive imbalance makes Vzz more positive, but uneven p orbitals, which aren't counted, often outweigh it.", "The isomer shift is against Ir metal, from the density at the nucleus by a straight line that is fitted to the measured shifts of 7 sites. So few sites make the known error itself unsure, and five of them are complex ions, which we calculated in salts of our own choice."]}, "run_times": {"this_property": ["r²SCAN single point with electric field gradients (8 atoms, 2,916 k-points): 1.9 min on 4 vCPUs (Intel Xeon).", "r²SCAN single point with electric field gradients on a coarser k-mesh as a check (8 atoms, 1,372 k-points): 33 s on 4 vCPUs (Intel Xeon).", "r²SCAN single point (8 atoms, 784 k-points): 16 s on 4 vCPUs (AMD EPYC).", "Together these used 11 vCPU-minutes."]}}